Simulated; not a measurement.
{"formula": "V4Fe3Ru", "space_group": "P4/mmm", "property": "Bader charges", "method": {"name": "r²SCAN, with Bader's analysis of the density", "program": "our DFT code", "known_error": "In our tests on over 100 crystals, our DFT code's and VASP's mean charges of an element differed by 0.01 e in the median, and by about 0.3 e at most, in perchlorates, where our DFT code's match a calculation with all the electrons."}, "notes": ["Sites are numbered by element in the order of the structure's list, and are given only where an element's atoms differ by 0.05 e or more.", "A Bader charge is not an oxidation state: in a salt it's usually smaller, and in an alloy it also counts how the atoms share the space.", "Our own script averages the atoms' charges, and gives any maximum of the density on a bond between two like atoms of a non-metal or metalloid to those atoms.", "Electrons between the atoms, as in an electride, count as an atom's unless the density has a maximum there.", "The remaining notes are on the crystal's structure and ground state.", "r²SCAN puts the magnetic metals Cr, Fe and Co too low in energy beside many of their compounds, so one that has been made can seem unstable, most of all where that element is among its competing phases.", "r²SCAN can give a metal moments that are too large, or that the real one lacks, and can choose the wrong order."], "structure": {"cell": {"a": 4.154, "c": 5.868}, "sites": [["V", "4i", 0, 0.5, 0.2461], ["Fe", "1a", 0, 0, 0], ["Fe", "1b", 0, 0, 0.5], ["Fe", "1c", 0.5, 0.5, 0], ["Ru", "1d", 0.5, 0.5, 0.5]], "relaxed_in": "r²SCAN", "starting_structure": "a calculated one from the Alexandria database"}, "values": {"mean_charges_e": {"V": 0.88, "Fe": -0.67, "Ru": -1.5}, "charges_of_unlike_sites_e": {"Fe1": -0.79, "Fe2": -0.51, "Fe3": -0.71}, "mean_basin_volumes_Å3": {"V": 10.2, "Fe": 13.9, "Ru": 18.7}}, "ground_state": {"method": "r²SCAN", "program": "our DFT code", "energy_above_hull_meV_per_atom": 117, "magnetic_order": "ferrimagnetic"}, "run_times": {"this_property": ["Our DFT code, r²SCAN single point with Bader charges (8 atoms, 864 k-points, spin-polarised): 93 s on 4 vCPUs (Intel Xeon)."]}}